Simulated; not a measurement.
{"title": "Hydrogen abstraction by a radical, on β-Si₃N₄(0001) with 6.0 NH₂ and 6.0 NH per nm²: first SiH₂(NEt₂)₂ binds at N–H and loses NEt₂ as HNEt₂; and in this step the radical H takes a hydrogen from the grafted group's NEt₂", "sort": "hydrogen abstraction by a radical", "process": "Steps of this sort occur in a plasma's half-cycle of atomic layer deposition. These molecules and this surface are one of many combinations that were calculated for comparison, and need not be a working process.", "equation": "N–SiH₂(NEt₂)* + H → N–SiH₂(NEtCHMe)* + H₂", "notation": "A star marks what is bound to the surface. The atoms before a grafted atom count the surface's hydrogens that its ligands have taken, and it may be bonded to more. NEt₂ is diethylamido.", "surface": "β-Si₃N₄(0001) with 6.0 NH₂ and 6.0 NH per nm², carrying the product of N–H* + SiH₂(NEt₂)₂ → N–SiH₂(NEt₂)* + HNEt₂. Its Si atom is bonded to one NH of the face's own", "molecules": ["SiH₂(NEt₂)₂, bis(diethylamino)silane (BDEAS)", "H, hydrogen atom"], "series": [{"series": "on several surfaces: first SiH₂(NEt₂)₂ binds at X–H and loses NEt₂ as HNEt₂; and in this step the radical H takes a hydrogen from the grafted group's NEt₂", "what_changes": "the surface", "here": "β-Si₃N₄(0001) with 6.0 NH₂ and 6.0 NH per nm²"}, {"series": "on β-Si₃N₄(0001) with 6.0 NH₂ and 6.0 NH per nm²: first SiH₂(NEt₂)₂ binds at N–H and loses NEt₂ as HNEt₂; and in this step the radical R takes a hydrogen from the grafted group's NEt₂", "what_changes": "the radical R", "here": "H"}], "method": {"slab": "The slab was cut from the bulk crystal, with five atomic planes. Its lowest layers are held at the bulk's places, and their cut bonds are capped with H. Its top was annealed with the learned potential PET-MAD-S 1.6, and r²SCAN+rVV10 then chose among several forms. The cell has r²SCAN+rVV10's own lattice constants. The crystal's own narrow channels run straight through the slab, to its held back. For this record DFT relaxed all but the 60 held atoms of the slab's 176 (Si₄₆C₄H₅₆N₇₀), in a periodic cell of 13.16 by 13.16 Å at 120° (1.50 nm²) that is 27.5 Å high.", "dft": "Plane-wave PAW DFT in our DFT code, with a cutoff of 510 eV (around which the plane waves fade out), the Γ point alone, Gaussian smearing of 0.01 eV and a dipole correction. Each gas is one molecule in a box, at the same cutoff. Structures were converged on r²SCAN+rVV10's own forces, to 0.03 eV/Å unless a doubt says otherwise, by our optimiser, in which a learned potential only chooses the next point. Each energy is then a single point with a search for lower electronic states, magnetic ones included. The values in HSE06-D3(BJ), rev-vdW-DF2, RPBE and ωB97M-V are such single points on r²SCAN+rVV10's structures, and not those methods' own minima or saddles. RPBE has no dispersion term, so can put a state that dispersion binds, as it does a large adsorbed molecule, far too high.", "search": "The radical was set down by rule at the 2 most open sites, and the path was sought in DFT from there, with no wider search. Another path, or another reaction altogether, may exist.", "clusters": "A value “on a cluster” is the slab's in ωB97M-V, plus the named method's less ωB97M-V's on C2H8N, which is cut from each structure around the reacting atoms, with H on its 2 cut bonds. A gas is its own cluster. Those runs are our DFT code's, all-electron and scalar-relativistic, with the functionals in x2c-TZVPPall with added diffuse functions, and with no counterpoise correction. CCSD(T) is on restricted Hartree–Fock orbitals, with a frozen core and frozen natural orbitals, in x2c-TZVPPall, and MP2 adds the step to x2c-QZVPPall with diffuse functions, without extrapolating. Whatever the cluster leaves out, such as most of a molecule's binding by dispersion, stays the hybrid's. As a test of the cut, the change from r²SCAN+rVV10 to ωB97M-V in the reaction energy differs by 0.01 eV between cluster and slab, or 1% of that value.", "zero_point_terms": "They are harmonic, from the vibrations of 9 atoms at and around the reacting bonds, with all the others held. Each is for r²SCAN+rVV10's own states, and needn't suit a method whose value is between others.", "warnings": "The optimiser's points go through the program's interface for dynamics, which can warn of a trajectory's energy whenever the search jumps to an unrelated structure. A real change of electronic state at a given structure shows against its single point, and is then listed as a doubt."}, "known_errors": ["This sort of step hasn't been checked against measurements. Where 17 of our saddles' energies from the gas were set against experiments, mostly for small molecules on silicon and metals, r²SCAN+rVV10 was off by 0.38 eV on average (70% of their mean size), and too low in 16. On the same structures the error was 0.30 eV (55%) in rev-vdW-DF2, 0.28 eV (51%) in RPBE.", "On our structures, mostly of non-metals, VASP's single points repeated 133 of r²SCAN+rVV10's barriers to 0.008 eV on average (1% of their mean size), and 159 reaction energies to 0.012 eV (1%). A finer k-mesh moved such values by under 0.01 eV on average (under 1%), and by 0.17 eV at most.", "Energies are electronic ones, extrapolated to no smearing, with no zero-point, thermal or entropy terms and no spin–orbit coupling. They hold for this slab and coverage, and the slab's size wasn't varied for this case."], "reacting_bonds": {"site_and_mechanism": "from a CH₂ bonded to one C and one N", "bonds_to_form": ["H177–H171"], "bonds_to_break": ["C163–H171"]}, "outcome": "No barrier was found along this path. DFT followed it downhill to the reacted state. It starts 0.10 eV below the reactants apart, with the gas's nearest atom 1.3 Å from one of the surface's. That took a rough scan of the bonds' lengths out of a shallow minimum, which rose by no more than 0.01 eV. The path's largest rise is from the path's end to the products apart.", "values": [{"quantity": "barrier from the path's start to its end", "definition": "No saddle was found, in r²SCAN+rVV10. The other methods didn't test that.", "eV": {"r²SCAN+rVV10": 0.0}}, {"quantity": "largest rise", "definition": "Each method's own largest rise from one state to a later one, between the reactants and the products, among the states that it calculated. In r²SCAN+rVV10 it's from the path's end to the products apart.", "eV": {"r²SCAN+rVV10": 0.04, "CCSD(T) on a cluster": 0.2, "HSE06-D3(BJ)": 0.06, "rev-vdW-DF2": 0.05, "RPBE": 0.02, "ωB97M-V": 0.2}, "agreement": "The slab's 4 methods with dispersion span 0.16 eV.", "zero_point_term_to_add_eV": {"r²SCAN+rVV10": -0.07}}, {"quantity": "adsorption energy", "definition": "The energy of the path's start less that of the reactants apart. It's negative where the gas binds, before it reacts. That state is only where the aimed path led, and no other place was searched.", "eV": {"r²SCAN+rVV10": -0.1, "CCSD(T) on a cluster": 0.2, "HSE06-D3(BJ)": 0.06, "rev-vdW-DF2": -0.16, "RPBE": 0.02, "ωB97M-V": 0.2}, "agreement": "The slab's 4 methods with dispersion disagree on the sign, and span 0.36 eV. CCSD(T) on a cluster has the opposite sign to r²SCAN+rVV10.", "zero_point_term_to_add_eV": {"r²SCAN+rVV10": -0.01}}, {"quantity": "reaction energy", "definition": "The energy of the products apart less that of the reactants apart. It's negative where the step releases energy. The surface after was relaxed from this path's end, and may not be in its lowest form.", "eV": {"r²SCAN+rVV10": -0.66, "CCSD(T) on a cluster": -0.48, "HSE06-D3(BJ)": -0.49, "rev-vdW-DF2": -0.75, "RPBE": -0.74, "ωB97M-V": -0.49}, "agreement": "The slab's 4 methods with dispersion agree on the sign, and span 0.26 eV, or 39% of r²SCAN+rVV10's value. RPBE, without dispersion, has the same sign as r²SCAN+rVV10.", "zero_point_term_to_add_eV": {"r²SCAN+rVV10": -0.1}}, {"quantity": "reaction energy before anything leaves", "definition": "The energy of the path's end less that of the reactants apart.", "eV": {"r²SCAN+rVV10": -0.71, "CCSD(T) on a cluster": -0.52, "HSE06-D3(BJ)": -0.55, "rev-vdW-DF2": -0.79, "RPBE": -0.73, "ωB97M-V": -0.53}, "agreement": "The slab's 4 methods with dispersion agree on the sign, and span 0.26 eV, or 37% of r²SCAN+rVV10's value. RPBE, without dispersion, has the same sign as r²SCAN+rVV10.", "zero_point_term_to_add_eV": {"r²SCAN+rVV10": -0.03}}, {"quantity": "desorption energy of what leaves", "definition": "The energy of the products apart less that of the path's end. It includes the surface's relaxation afterwards, and no barrier to it was searched for.", "eV": {"r²SCAN+rVV10": 0.04, "CCSD(T) on a cluster": 0.04, "HSE06-D3(BJ)": 0.06, "rev-vdW-DF2": 0.05, "RPBE": -0.01, "ωB97M-V": 0.04}, "agreement": "The slab's 4 methods with dispersion agree on the sign, and span 0.02 eV.", "zero_point_term_to_add_eV": {"r²SCAN+rVV10": -0.07}}], "notes": ["A separate search over sites and conformers found no product of this equation alone that lies more than 0.05 eV below this path's."], "states": {"about": "All of these are r²SCAN+rVV10's, unless a key names another method. An atom's number is its place in the cell, and a bonded neighbour is any atom within about 1.3 times the sum of the covalent radii, which at a saddle can be a mere contact. Energies count from the surface before the step, with any arriving gas far away. Stiff vibrations are the harmonic ones above 1300 cm⁻¹, of the atoms around the reacting bonds alone. Atoms' moments are Hirshfeld's. A slab's gap and edges are those of the whole thin slab at its k-points, surface states and underside included, so they aren't the material's own. Where a molecule has no bound empty level, its LUMO is a state of its box. The dipole is the whole cell's, and is positive where its positive end is on top.", "in_order": [{"state": "the surface before the step", "is": "a minimum", "lengths_Å": {"C163–H171": 1.1}, "bonded_neighbours_Å": {"C163": "H170 1.09, H171 1.10, N164 1.46, C162 1.53", "H171": "C163 1.10"}, "bader_charges_e": {"C163": 0.41, "H171": -0.03}, "gap_eV": {"r²SCAN+rVV10": 3.8, "HSE06-D3(BJ)": 4.25}, "band_edges_from_the_vacuum_eV": {"r²SCAN+rVV10": {"highest_filled": -4.36, "lowest_empty": -0.56}, "HSE06-D3(BJ)": {"highest_filled": -4.95, "lowest_empty": -0.7}}, "dipole_e_Å": 0.67}, {"state": "the arriving gas", "is": "an atom of H", "bonded_neighbours_Å": {"H177": "none"}, "bader_charges_e": {"H177": 0.0}, "moments_muB": {"molecule": 1.0, "H177": 1.0}}, {"state": "the path's start", "is": "a minimum", "energy_eV": -0.1, "lengths_Å": {"H177–H171": 1.3, "C163–H171": 1.16}, "bonded_neighbours_Å": {"C163": "H170 1.09, H171 1.16, N164 1.44, C162 1.52", "H171": "C163 1.16", "H177": "none"}, "bader_charges_e": {"C163": 0.38, "H171": 0.04, "H177": -0.1}, "moments_muB": {"cell": 1.0, "H177": 0.65, "C163": 0.14}, "gap_eV": {"r²SCAN+rVV10": 1.94, "HSE06-D3(BJ)": 2.72}, "dipole_e_Å": 0.37}, {"state": "the path's end", "is": "a minimum", "energy_eV": -0.71, "lengths_Å": {"H177–H171": 0.75, "C163–H171": 2.66}, "bonded_neighbours_Å": {"C163": "H170 1.08, N164 1.40, C162 1.49", "H171": "H177 0.75", "H177": "H171 0.75"}, "bader_charges_e": {"C163": 0.35, "H171": 0.01, "H177": -0.03}, "moments_muB": {"cell": 1.0, "C163": 0.54, "N164": 0.17}, "gap_eV": {"r²SCAN+rVV10": 2.15, "HSE06-D3(BJ)": 2.84}, "dipole_e_Å": 0.47}, {"state": "the surface after the step", "is": "a minimum", "stiff_vibrations_per_cm": [1388, 1427, 1465, 1487, 2901, 3016, 3099, 3164], "bonded_neighbours_Å": {"C163": "H170 1.08, N164 1.40, C162 1.49"}, "bader_charges_e": {"C163": 0.35}, "moments_muB": {"cell": 1.0, "C163": 0.56, "N164": 0.17}, "gap_eV": {"r²SCAN+rVV10": 2.22, "HSE06-D3(BJ)": 2.8}, "band_edges_from_the_vacuum_eV": {"r²SCAN+rVV10": {"highest_filled": -3.13, "lowest_empty": -0.91}, "HSE06-D3(BJ)": {"highest_filled": -3.64, "lowest_empty": -0.84}}, "dipole_e_Å": 0.52}, {"state": "the leaving gas", "is": "a molecule of H₂", "lengths_Å": {"H177–H171": 0.74}, "stiff_vibrations_per_cm": [4431], "bonded_neighbours_Å": {"H171": "H177 0.74", "H177": "H171 0.74"}, "bader_charges_e": {"H171": 0.0, "H177": 0.0}, "homo_lumo_gap_eV": {"r²SCAN+rVV10": 10.91, "HSE06-D3(BJ)": 11.48}}]}, "structures": {"about": "Positions in Å of the reacting groups and the atoms that hold them, with the vacuum along +z. The slab is periodic in its plane, so two bonded atoms may be printed a cell apart. The minima and saddles are r²SCAN+rVV10's.", "the path's start": "C162 1.73 12.82 17.81; C163 2.09 11.34 17.84; N164 1.52 10.55 16.78; H170 3.17 11.22 17.84; H171 1.76 10.93 18.88; H177 1.47 10.62 20.11", "the path's end": "C162 1.24 12.71 18.10; C163 2.05 11.58 17.58; N164 1.50 10.59 16.76; H170 3.12 11.71 17.47; H171 2.41 10.87 20.12; H177 2.48 10.81 20.86"}, "run_times": ["search for the lowest product with the learned potential PET-MAD and D3(BJ), 2 runs (177 to 192 atoms): 637 to 998 s each on 16 vCPUs (AMD EPYC, Intel Xeon).", "first guesses at the step's saddles with the learned potential PET-MAD and D3(BJ) (192 atoms): 801 s on 16 vCPUs (AMD EPYC).", "relaxations with a learned potential, and not DFT (176 atoms): 64 s on one shared H100.", "checks of the proposed structures with the learned potential PET-MAD and D3(BJ) (192 atoms): 93 s on 8 vCPUs (AMD EPYC).", "r²SCAN+rVV10 relaxation in our DFT code, with the learned potential PET-MAD choosing the steps, 11 runs (159 to 176 atoms): 33 to 962 s each on 16 vCPUs (AMD EPYC, AMD EPYC 9755, Intel Xeon).", "r²SCAN+rVV10 single point in our DFT code, with a search for lower electronic states, 13 runs (159 to 177 atoms): 45 to 321 s each on 16 vCPUs (AMD EPYC, AMD EPYC 9755, Intel Xeon).", "r²SCAN+rVV10 relaxation of a molecule in our DFT code, with the learned potential PET-MAD choosing the steps (33 atoms): 35 s on 16 vCPUs (AMD EPYC).", "r²SCAN+rVV10 single point of a molecule in our DFT code, with a search for lower electronic states (33 atoms): 39 s on 16 vCPUs (AMD EPYC).", "r²SCAN+rVV10 relaxation of a molecule in our DFT code, with the learned potential PET-MAD choosing the steps, 2 runs (1 to 2 atoms): 28 to 35 s each on 8 vCPUs (AMD EPYC, AMD EPYC 9755).", "r²SCAN+rVV10 single point of a molecule in our DFT code, with a search for lower electronic states, 2 runs (1 to 2 atoms): 34 to 41 s each on 8 vCPUs (AMD EPYC, AMD EPYC 9755).", "r²SCAN+rVV10 search for saddles and their ends in our DFT code, with the learned potential PET-MAD choosing the steps (177 atoms): 9,028 s on 16 vCPUs (AMD EPYC).", "rev-vdW-DF2 single point of a molecule in our DFT code, with a search for lower electronic states, 2 runs (1 to 2 atoms): 10 to 19 s each on 8 vCPUs (AMD EPYC, AMD EPYC 9755).", "RPBE single point of a molecule in our DFT code, with a search for lower electronic states, 2 runs (1 to 2 atoms): 5 to 7 s each on 8 vCPUs (AMD EPYC, AMD EPYC 9755).", "HSE06-D3(BJ) single point of a molecule in our DFT code, with a search for lower electronic states, 2 runs (1 to 2 atoms): 8 to 16 s each on 8 vCPUs (AMD EPYC, AMD EPYC 9755).", "ωB97M-V single point of a molecule in our DFT code, with a search for lower electronic states, 2 runs (1 to 2 atoms): 18 to 58 s each on 8 vCPUs (AMD EPYC, AMD EPYC 9755).", "rev-vdW-DF2 single point in our DFT code, with a search for lower electronic states (176 atoms): 49 s on 16 vCPUs (AMD EPYC).", "RPBE single point in our DFT code, with a search for lower electronic states (176 atoms): 36 s on 16 vCPUs (AMD EPYC).", "HSE06-D3(BJ) single point in our DFT code, with a search for lower electronic states (176 atoms): 18 s on one H200.", "ωB97M-V single point in our DFT code, with a search for lower electronic states (176 atoms): 31 s on one H200.", "rev-vdW-DF2 single points on 3 structures in our DFT code, with a search for lower electronic states (177 atoms): 335 s on 16 vCPUs (Intel Xeon).", "RPBE single points on 3 structures in our DFT code, with a search for lower electronic states (177 atoms): 271 s on 16 vCPUs (Intel Xeon).", "HSE06-D3(BJ) single points on 3 structures in our DFT code, with a search for lower electronic states (177 atoms): 1,279 s on 16 vCPUs (AMD EPYC 9755).", "ωB97M-V single points on 3 structures in our DFT code, with a search for lower electronic states (177 atoms): 3,978 s on 16 vCPUs (AMD EPYC 9755).", "r²SCAN+rVV10 force constants by finite differences in our DFT code, 4 runs (175 to 177 atoms): 855 to 2,416 s each on 16 vCPUs (AMD EPYC, Intel Xeon, Intel Xeon 6975P-C).", "r²SCAN+rVV10 force constants by finite differences in our DFT code, 2 runs (1 to 2 atoms): 24 to 33 s each on 8 vCPUs (AMD EPYC, Intel Xeon).", "single points of a molecule or a capped cluster in HSE06-D3(BJ), ωB97M-V, r²SCAN+rVV10, in a triple-zeta basis, in our DFT code, 6 runs (1 to 11 atoms): 3 to 103 s each on 8 vCPUs (AMD EPYC, Intel Xeon).", "CCSD(T) of a molecule or a capped cluster in a triple-zeta basis, with MP2 in a quadruple-zeta one, in our DFT code, 6 runs (1 to 11 atoms): 2 to 109 s each on 8 vCPUs (AMD EPYC, Intel Xeon)."]}